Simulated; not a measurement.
{"title": "Selective deposition: binding and first reactions of Ru(EtCp)₂ [bis(ethylcyclopentadienyl)ruthenium] on a disordered RuO₂ layer on Ru(0001), with 3.8 OH per nm² (a model of ruthenium's native oxide)", "notation": "A star marks what is bound to the surface. EtCp is ethylcyclopentadienyl.", "series": [{"series": "Selective deposition: Ru(EtCp)₂ [bis(ethylcyclopentadienyl)ruthenium] on each surface", "what_changes": "the surface"}, {"series": "Selective deposition: each precursor on a disordered RuO₂ layer on Ru(0001), with 3.8 OH per nm² (a model of ruthenium's native oxide)", "what_changes": "the precursor"}], "method": {"slab": "The slab has 3 atomic layers of the metal, of which the lowest is held at the bulk's places, under 16 formula units of RuO₂ that a learned potential cooled from 1400 K. r²SCAN+rVV10 chose the places of three split water molecules, and then relaxed shaken forms and the potential's annealed ones, until 60 further shakes gained under 0.02 eV. For this record DFT relaxed all but the 25 held atoms of the slab's 132 (Ru₉₁H₆O₃₅), in a periodic cell of 13.49 by 13.49 Å at 120° (1.57 nm²) that is 32.5 Å high.", "dft": "Plane-wave PAW DFT, with a cutoff of 540 eV (around which the plane waves fade out), the single k-point (0.25, 0.25), Gaussian smearing of 0.2 eV and a dipole correction. Each gas is one molecule in a box, at the same cutoff. Structures were converged on r²SCAN+rVV10's own forces, to 0.03 eV/Å unless a doubt says otherwise, by our optimiser, in which a learned potential only chooses the next point. Each energy is then a single point with a search for lower electronic states, magnetic ones included. The values in optB88-vdW, rev-vdW-DF2 and RPBE are such single points on r²SCAN+rVV10's structures, and not those methods' own minima or saddles. RPBE has no dispersion term, so can put a state that dispersion binds, as it does a large adsorbed molecule, far too high.", "search_for_poses": "Poses of the whole molecule were proposed by the learned potential PET-MAD-S 1.6.0, the learned potential PET-OMat-S 1.0.0 and another learned potential, from 320 starts and by brief heating. DFT relaxed 7 of the lowest. The bound state is the lowest that stayed whole, of those and of the reactions' own starts, and a lower one may exist.", "search_for_reactions": "The sorts of reaction were chosen by rule, from the molecule's groups and the face's sites. Each was searched with the potential PET-MAD (PET-MAD-S 1.6, learned from r²SCAN without spin), with D3(BJ) added, from many docked starts at a few sites of each kind and from the lowest poses, by climbing from half-made bonds and by driving them. DFT followed the likeliest paths of the likeliest sorts, going by their tops and by how firmly their products are held. A product is its own path's, and a lower one may lie at another site. A saddle has a negative curvature in DFT, and was followed down on both sides. No barrier was searched for between the gas, the bound state and a path's own start. A lower path, or another reaction altogether, may exist.", "warnings": "The optimiser's points go through the program's interface for dynamics, which can warn of a trajectory's energy whenever the search jumps to an unrelated structure. A real change of electronic state at a given structure shows against its single point, and is then listed as a doubt.", "states": "All of these are r²SCAN+rVV10's, unless a key names another method. An atom's number is its place in the cell, and a bonded neighbour is any atom within about 1.3 times the sum of the covalent radii, which at a saddle can be a mere contact. Energies count from the surface before the step, with any arriving gas far away. An imaginary wavenumber is from DFT's curvature along a direction that the optimiser's model gave, so its size is a lower limit. Atoms' moments are Hirshfeld's. Where a molecule has no bound empty level, its LUMO is a state of its box. A d band's centre is taken from 10 eV below the Fermi level to 5 eV above. The dipole is the whole cell's, and is positive where its positive end is on top. Lists of vibrations hold the other atoms still, and so can give a smaller imaginary one. Positions are those of the molecule and the atoms that hold it, with the vacuum along +z."}, "known_errors": ["This method's transition states missed our check against measurements: r²SCAN+rVV10 put 18 of 19, mostly of small molecules on silicon and metals, lower against the gas than experiments do, and was off by 0.38 eV on average (76% of their mean size, or 3.7 decades in a rate at 250 °C), and rev-vdW-DF2 by 0.30 eV (59%). A second check judged r²SCAN+rVV10's mean errors by pass marks that we fixed beforehand. Its measurements are mostly of small molecules, and its desorptions mostly of weakly bound ones, near 200 K. The 55 free-energy barriers to desorption from metals were 22% off, mostly too high, which passes, but is no better than guessing one value for all (rev-vdW-DF2 was 30% off, mostly too low, and misses). Without Au and Ag r²SCAN+rVV10's error is 32%, which would miss. The 31 on bare oxides and graphite were 18% off, which passes (rev-vdW-DF2 was 29% off, and misses). The 20 prefactors of desorption were 1.5 decades off, mostly too high, which only just passes, but is no better than guessing one value for all. The 16 free-energy barriers to a first reaction on metals were 26% off, mostly too low, which misses (rev-vdW-DF2 was 26% off, mostly too low, and misses). The 14 free-energy barriers to a layer's decomposition on metals were 51% off, mostly too high, which misses, and is no better than guessing one value for all (rev-vdW-DF2 was 50% off, and misses). The worst was four times too high, in a perfect layer that left its fragments no free site, and 3 more layers gave no value. The 10 chances that a precursor reacts at a collision were 4.2 decades off, too high in 8, which misses, and is no better than guessing one value for all (rev-vdW-DF2 was 4.0 decades off, too high in 8, and misses). About half of those references are our estimates from the dose that saturates a face, whereas the calculation is for its best site. The 12 chances that H₂ or CH₄ reacts at a collision with a metal were 1.6 decades off, too high in 12, which passes (rev-vdW-DF2 was 1.0 decades off, too high in 10, and passes). The 43 full layers' densities were 27% off, which misses. On metals the outcome was right for 42 of 43 molecules that react on heating, and 18 of 27 that leave whole, which misses. Another 5 of its slowest cases hadn't ended. No rate was checked for a precursor of Mo, Ru or Hf, on a native oxide, or for any precursor on a layer.", "In r²SCAN+rVV10, 39 bound states moved by 0.02 eV on average (1% of the binding), and by 0.2 eV at most. The tops of 34 fastest reactions moved by 0.11 eV (11% of the barrier): four were lower by 0.1 to 0.5 eV, and three were higher, the worst by 0.8 and 1.2 eV. Once a slower reaction's top fell by 0.5 eV, which made it the fastest. Both searches share their potentials and their rules for sites, so they can miss the same path.", "Outside the rates, energies are electronic ones, extrapolated to no smearing, with no zero-point, thermal or entropy terms and no spin–orbit coupling. They hold for this slab and coverage, and the slab's size wasn't varied for this case.", "The face is one ideal slab, without steps, defects or impurities other than any that its description names, and it carries one such molecule in each cell.", "These are calculated steps on ideal slabs, and no forecast of whether or where a film grows, even where the methods agree. A rule that we built on such steps called 22 of 50 published cases of selective deposition rightly (44%), where always saying “no selectivity” gets 25."], "binding": {"value": {"quantity": "adsorption energy, which is negative where it binds. With its sign turned it's the barrier to desorption, if none lies in the way of adsorption", "eV": {"r²SCAN+rVV10": -1.29, "optB88-vdW": -1.31, "rev-vdW-DF2": -1.03, "RPBE": 0.52}, "agreement": "The slab's 3 methods with dispersion agree on the sign, and span 0.28 eV, or 22% of r²SCAN+rVV10's value. RPBE, without dispersion, has the opposite sign to r²SCAN+rVV10."}, "relaxed_poses_above_the_lowest_in_r²SCAN+rVV10_eV": "0.00, 0.13, 0.14, 0.14, 0.19, 0.32, 0.32. These are the relaxations' own energies, before any search for a lower magnetic state.", "shortest_distances_Å": {"its Ru to the face's H": 2.49}, "states": {"the surface alone": {"bonded_neighbours_Å": {"Ru76": "O122 1.88, O101 1.96, O104 2.01, O95 2.10, Ru65 2.64", "H126": "O123 0.97"}, "bader_charges_e": {"Ru76": 1.17, "H126": 0.59}, "moments_muB": {"cell": -3.83, "Ru76": -0.68, "H126": 0.0}, "work_function_eV": 5.54, "d_band_centres_from_the_fermi_level_eV": {"Ru76": -1.56}, "cell's_moment_by_method_muB": {"r²SCAN+rVV10": 3.8, "rev-vdW-DF2": 0.0, "optB88-vdW": 0.0, "RPBE": 0.4}, "dipole_e_Å": -0.24}, "the free molecule": {"bonded_neighbours_Å": {"Ru133": "10 C at 2.18 to 2.19", "H165": "C156 1.08"}, "bader_charges_e": {"Ru133": 0.66, "H165": 0.04}, "homo_lumo_gap_eV": {"r²SCAN+rVV10": 4.27}}, "the bound molecule": {"bonded_neighbours_Å": {"Ru76": "O122 1.89, O101 1.96, O104 2.01, O95 2.10, Ru65 2.64", "H126": "O123 0.98", "Ru133": "10 C at 2.18 to 2.20", "H165": "C156 1.08"}, "bader_charges_e": {"Ru76": 1.16, "H126": 0.59, "Ru133": 0.66, "H165": 0.06, "sum over the atoms from the gas": 0.17}, "moments_muB": {"cell": -3.92, "Ru76": -0.7, "H126": 0.0, "Ru133": 0.0, "H165": 0.0}, "work_function_eV": 4.85, "dipole_e_Å": 0.37}}, "vibrations": {"method": "r²SCAN+rVV10, harmonic, with imaginary wavenumbers written as negative", "moving_atoms": "C14H18Ru", "zero_point_energy_less_the_reactants_eV": 0.02, "wavenumbers_per_cm": [3230, 3228, 3214, 3207, 3197, 3189, 3175, 3174, 3105, 3103, 3101, 3098, 3040, 3039, 3026, 3025, 2995, 2990, 1503, 1500, 1496, 1493, 1485, 1482, 1468, 1465, 1421, 1416, 1405, 1397, 1396, 1383, 1377, 1369, 1335, 1333, 1287, 1286, 1249, 1243, 1223, 1220, 1092, 1087, 1085, 1073, 1071, 1066, 1056, 1047, 1035, 1033, 991, 989, 937, 922, 914, 906, 888, 870, 853, 845, 842, 828, 820, 805, 787, 784, 652, 642, 622, 618, 594, 585, 468, 446, 428, 410, 392, 392, 374, 341, 280, 271, 244, 233, 187, 179, 121, 107, 85, 68, 62, 54, 49, 40, 28, 24, 16]}, "positions_Å": "Ru65 1.25 10.03 10.15; Ru76 1.68 9.38 12.67; O95 2.61 10.77 11.39; O101 1.29 7.84 13.82; O104 2.97 7.97 12.06; O122 0.76 10.57 13.81; O123 4.27 7.02 14.30; H126 4.21 7.24 15.26; Ru133 3.58 8.82 17.08; C134 3.29 6.65 17.26; C135 3.81 7.16 18.49; C136 5.09 6.73 19.15; C137 6.24 6.49 18.18; C138 2.86 8.09 19.00; C139 1.76 8.17 18.09; C140 2.02 7.28 17.01; H141 3.76 5.88 16.66; H142 5.37 7.49 19.89; H143 4.89 5.81 19.71; H144 5.99 5.74 17.42; H145 7.12 6.14 18.71; H146 6.50 7.40 17.65; H147 2.96 8.66 19.92; H148 0.89 8.79 18.19; H149 1.38 7.15 16.15; C150 3.31 10.72 16.02; C151 4.07 10.96 17.21; C152 3.73 11.91 18.31; C153 2.24 12.17 18.46; C154 5.28 10.19 17.11; C155 5.27 9.48 15.87; C156 4.04 9.81 15.19; H157 2.34 11.13 15.79; H158 4.15 11.54 19.25; H159 4.24 12.86 18.10; H160 1.70 11.24 18.64; H161 1.82 12.63 17.56; H162 2.04 12.84 19.30; H163 6.07 10.16 17.84; H164 6.04 8.83 15.49; H165 3.77 9.46 14.21"}, "notes_on_the_binding": ["In optB88-vdW the atoms' moments differ much from r²SCAN+rVV10's in the surface alone and the bound molecule.", "In rev-vdW-DF2 the atoms' moments differ much from r²SCAN+rVV10's in the surface alone and the bound molecule.", "In RPBE the atoms' moments differ much from r²SCAN+rVV10's in the surface alone and the bound molecule."], "reactions": [{"sort": "scission of one of its C–H bonds", "equation": "Ru(EtCp)₂ → C₁₄H₁₇Ru* + H*, by C–H scission", "outcome": "All the structures that it had calculated, on any proposed path, were then linked to their near neighbours. The top that is given is the highest structure on the lowest such chain from the whole molecule to a product of this sort, perhaps at another site. That product is the one given on the surface. Any doubts or notes on a saddle or a path are the first search's.", "doubts": ["Its top is the highest structure on the lowest way through all that DFT's search calculated, and may be no true saddle."], "values": [{"quantity": "barrier, from the bound molecule to the approximate top", "eV": {"r²SCAN+rVV10": 0.87, "optB88-vdW": 0.79, "rev-vdW-DF2": 0.84, "RPBE": 0.85}, "agreement": "The slab's 3 methods with dispersion span 0.08 eV, or 9% of r²SCAN+rVV10's value."}, {"quantity": "energy of the approximate top, from the reactants apart", "eV": {"r²SCAN+rVV10": -0.42, "optB88-vdW": -0.53, "rev-vdW-DF2": -0.19, "RPBE": 1.37}, "agreement": "The slab's 3 methods with dispersion agree on the sign, and span 0.34 eV, or 81% of r²SCAN+rVV10's value. RPBE, without dispersion, has the opposite sign to r²SCAN+rVV10."}, {"quantity": "reaction energy with all the products on the surface, from the reactants apart", "eV": {"r²SCAN+rVV10": -1.95, "optB88-vdW": -1.94, "rev-vdW-DF2": -1.57, "RPBE": 0.29}, "agreement": "The slab's 3 methods with dispersion agree on the sign, and span 0.38 eV, or 19% of r²SCAN+rVV10's value. RPBE, without dispersion, has the opposite sign to r²SCAN+rVV10."}], "notes": ["In optB88-vdW the atoms' moments differ much from r²SCAN+rVV10's in the surface before the step, the path's start, the saddle, the path's end, the approximate top and the products together on the surface.", "In rev-vdW-DF2 the atoms' moments differ much from r²SCAN+rVV10's in the surface before the step, the path's start, the saddle, the path's end, the approximate top and the products together on the surface.", "In RPBE the atoms' moments differ much from r²SCAN+rVV10's in the surface before the step, the path's start, the saddle, the path's end, the approximate top and the products together on the surface."], "states": [{"state": "the approximate top", "lengths_Å": {"H159–O124": 1.27, "C152–H159": 1.35}, "bonded_neighbours_Å": {"O124": "H125 0.98, Ru100 2.05", "C152": "H158 1.09, H159 1.35, C151 1.44, C153 1.51", "H159": "C152 1.35"}, "bader_charges_e": {"O124": -1.06, "C152": -0.11, "H159": 0.4}, "moments_muB": {"cell": -4.61, "O124": -0.11, "C152": -0.17, "H159": -0.04}, "work_function_eV": 4.37, "dipole_e_Å": 0.78}, {"state": "the products together on the surface", "bonded_neighbours_Å": {"O124": "H125 0.99, H159 1.01, Ru100 2.11", "C152": "H158 1.08, C151 1.40, C153 1.49, Ru133 2.39", "H159": "O124 1.01"}, "bader_charges_e": {"O124": -1.19, "C152": -0.04, "H159": 0.64}, "moments_muB": {"cell": -1.76, "O124": 0.0, "C152": 0.0, "H159": 0.0}, "work_function_eV": 3.48, "dipole_e_Å": 1.56}], "vibrations_at_its_top": {"method": "r²SCAN+rVV10, harmonic, with imaginary wavenumbers written as negative", "moving_atoms": "C14H19ORu", "zero_point_energy_less_the_reactants_eV": -0.14, "wavenumbers_per_cm": [3467, 3242, 3240, 3231, 3230, 3220, 3216, 3210, 3196, 3107, 3101, 3100, 3089, 3078, 3061, 3023, 3017, 2996, 1540, 1500, 1498, 1483, 1479, 1477, 1474, 1466, 1422, 1421, 1405, 1395, 1389, 1386, 1373, 1364, 1325, 1322, 1281, 1263, 1242, 1231, 1229, 1210, 1104, 1073, 1071, 1068, 1061, 1056, 1052, 1046, 1042, 1040, 1028, 1003, 979, 918, 917, 907, 902, 880, 862, 857, 844, 840, 837, 834, 825, 809, 786, 695, 681, 663, 606, 606, 600, 596, 527, 484, 472, 459, 413, 382, 377, 373, 340, 327, 255, 239, 209, 207, 184, 179, 176, 156, 134, 103, 98, 78, 69, 55, 52, 37, 26, 16, -1501]}, "positions_Å": {"the approximate top": "Ru100 5.78 5.98 13.47; O124 5.82 4.81 15.16; H125 6.75 4.53 15.21; Ru133 3.00 0.50 17.31; C134 3.16 -1.54 16.51; C135 4.33 -1.29 17.29; C136 5.74 -1.33 16.79; C137 6.29 -2.76 16.79; C138 3.90 -1.00 18.63; C139 2.48 -1.11 18.67; C140 2.02 -1.44 17.36; H141 3.15 -1.76 15.45; H142 5.77 -0.93 15.78; H143 6.37 -0.69 17.42; H144 6.32 -3.17 17.80; H145 7.29 -2.77 16.36; H146 5.66 -3.41 16.17; H147 4.55 -0.78 19.46; H148 1.86 -0.96 19.55; H149 0.99 -1.58 17.05; C150 3.17 2.58 18.00; C151 3.77 2.49 16.69; C152 5.17 2.64 16.38; C153 6.15 2.82 17.51; C154 2.73 2.04 15.79; C155 1.52 1.90 16.52; C156 1.79 2.23 17.88; H157 3.68 2.87 18.90; H158 5.52 1.99 15.58; H159 5.30 3.77 15.65; H160 6.14 1.96 18.19; H161 5.93 3.71 18.10; H162 7.16 2.92 17.12; H163 2.83 1.89 14.72; H164 0.59 1.57 16.10; H165 1.08 2.20 18.69", "the products together on the surface": "Ru100 5.81 6.02 13.45; O124 5.86 4.67 15.08; H125 6.83 4.48 15.15; Ru133 2.89 0.07 17.07; C134 2.96 -1.86 15.98; C135 3.99 -1.90 16.96; C136 5.43 -2.19 16.70; C137 5.64 -3.71 16.60; C138 3.38 -1.73 18.24; C139 1.97 -1.62 18.05; C140 1.71 -1.70 16.64; H141 3.11 -1.92 14.91; H142 5.74 -1.73 15.77; H143 6.04 -1.79 17.51; H144 5.45 -4.20 17.56; H145 6.67 -3.91 16.30; H146 4.99 -4.15 15.86; H147 3.89 -1.73 19.19; H148 1.22 -1.49 18.82; H149 0.75 -1.62 16.15; C150 3.07 2.00 18.07; C151 3.74 1.96 16.77; C152 4.94 1.23 16.65; C153 6.02 1.21 17.67; C154 2.71 1.79 15.75; C155 1.48 1.66 16.41; C156 1.69 1.79 17.82; H157 3.54 2.12 19.03; H158 5.24 0.96 15.65; H159 5.52 3.82 14.67; H160 6.57 0.27 17.64; H161 5.67 1.40 18.68; H162 6.74 1.99 17.40; H163 2.87 1.74 14.68; H164 0.54 1.44 15.92; H165 0.92 1.71 18.58"}}, {"sort": "scission of its Ru–EtCp bond", "equation": "Ru(EtCp)₂ → Ru(EtCp)* + EtCp*", "reacting_bonds": {"where_the_path's_search_began": "with the molecule's Ru brought to an O atom bonded to three Ru, and its C to a Ru atom bonded to four O", "bonds_to_break": ["Ru133–C134", "Ru133–C135", "Ru133–C138", "Ru133–C139", "Ru133–C140"], "pairs_that_the_search_drew_together": ["Ru133–O101", "C139–Ru76"]}, "outcome": "Three saddles were found on the path.", "doubts": ["Some of these results are doubtful; see the notes after them."], "values": [{"quantity": "barrier, from the bound molecule to the highest saddle", "eV": {"r²SCAN+rVV10": 1.52, "optB88-vdW": 1.54, "rev-vdW-DF2": 1.78, "RPBE": 2.88}, "agreement": "The slab's 3 methods with dispersion span 0.26 eV, or 17% of r²SCAN+rVV10's value."}, {"quantity": "energy of the highest saddle, from the reactants apart", "eV": {"r²SCAN+rVV10": 0.23, "optB88-vdW": 0.23, "rev-vdW-DF2": 0.75, "RPBE": 3.41}, "agreement": "The slab's 3 methods with dispersion agree on the sign, and span 0.52 eV, or 226% of r²SCAN+rVV10's value. RPBE, without dispersion, has the same sign as r²SCAN+rVV10."}, {"quantity": "reaction energy with all the products on the surface, from the reactants apart", "eV": {"r²SCAN+rVV10": 0.2, "optB88-vdW": 0.21, "rev-vdW-DF2": 0.72, "RPBE": 3.38}, "agreement": "The slab's 3 methods with dispersion agree on the sign, and span 0.52 eV, or 260% of r²SCAN+rVV10's value. RPBE, without dispersion, has the same sign as r²SCAN+rVV10."}], "notes": ["Where two minima follow each other on the path, the saddle between them wasn't located. They can differ in conformation or in bonding.", "In optB88-vdW the atoms' moments differ much from r²SCAN+rVV10's in the surface before the step, the path's start, saddle 1, saddle 2, saddle 3 and the path's end.", "In rev-vdW-DF2 the atoms' moments differ much from r²SCAN+rVV10's in the surface before the step, the path's start, saddle 1, saddle 2, saddle 3 and the path's end.", "In RPBE the atoms' moments differ much from r²SCAN+rVV10's in the surface before the step, the path's start, saddle 1, saddle 2, saddle 3 and the path's end."], "states": [{"state": "saddle 3", "is": "a saddle", "energy_eV": 0.23, "lengths_Å": {"Ru133–C134": 3.66, "Ru133–C135": 4.4, "Ru133–C138": 4.31, "Ru133–C139": 3.48, "Ru133–C140": 2.96, "Ru133–O101": 2.19, "C139–Ru76": 2.25}, "imaginary_wavenumber_per_cm": 63, "bonded_neighbours_Å": {"Ru76": "O101 1.98, O122 2.00, O104 2.00, O95 2.14, C139 2.25, Ru65 2.72", "O101": "Ru76 1.98, Ru97 2.04, Ru133 2.19, Ru106 2.22", "Ru133": "C156 2.13, C154 2.13, C150 2.14, C151 2.14, C155 2.16, O122 2.15, O101 2.19, O99 2.34", "C134": "H141 1.08, C140 1.38, C135 1.43", "C135": "C138 1.38, C134 1.43, C136 1.49", "C138": "H147 1.07, C135 1.38, C139 1.45", "C139": "H148 1.09, C138 1.45, C140 1.48, Ru76 2.25", "C140": "H149 1.08, C134 1.38, C139 1.48"}, "bader_charges_e": {"Ru76": 1.17, "O101": -0.96, "Ru133": 1.03, "C134": -0.05, "C135": -0.03, "C138": -0.04, "C139": -0.15, "C140": -0.06, "sum over the atoms from the gas": 1.04}, "moments_muB": {"cell": -5.01, "Ru76": -0.49, "O101": -0.03, "Ru133": -0.41, "C134": -0.04, "C135": -0.02, "C138": -0.08, "C139": -0.01, "C140": -0.05}, "work_function_eV": 4.28, "dipole_e_Å": 0.86, "other_bonds_since_the_reactants": "O99–Ru133 and O122–Ru133 formed"}, {"state": "the path's end", "is": "a minimum", "energy_eV": 0.2, "lengths_Å": {"Ru133–C134": 4.06, "Ru133–C135": 4.65, "Ru133–C138": 4.48, "Ru133–C139": 3.75, "Ru133–C140": 3.43, "Ru133–O101": 2.19, "C139–Ru76": 2.22}, "bonded_neighbours_Å": {"Ru76": "O101 1.98, O122 1.98, O104 1.99, O95 2.15, C139 2.22, Ru65 2.76", "O101": "Ru76 1.98, Ru97 2.04, Ru106 2.18, Ru133 2.19", "Ru133": "C154 2.11, C156 2.12, C155 2.13, C150 2.14, C151 2.15, O101 2.19, O122 2.20, O99 2.21", "C134": "H141 1.08, C140 1.36, C135 1.45", "C135": "C138 1.37, C134 1.45, C136 1.49", "C138": "H147 1.07, C135 1.37, C139 1.46", "C139": "H148 1.09, C138 1.46, C140 1.48, Ru76 2.22", "C140": "H149 1.08, C134 1.36, C139 1.48"}, "bader_charges_e": {"Ru76": 1.21, "O101": -0.96, "Ru133": 1.0, "C134": -0.06, "C135": -0.05, "C138": -0.05, "C139": -0.16, "C140": -0.03, "sum over the atoms from the gas": 0.93}, "moments_muB": {"cell": -5.09, "Ru76": -0.7, "O101": -0.02, "Ru133": -0.23, "C134": 0.0, "C135": -0.02, "C138": -0.02, "C139": -0.01, "C140": -0.03}, "work_function_eV": 4.51, "dipole_e_Å": 0.66, "other_bonds_since_the_reactants": "O99–Ru133 and O122–Ru133 formed"}], "notes_on_the_results": {"doubts": ["Ru133–C139 parted between intermediate 2 and intermediate 3, where no saddle was located, so the saddles given are those of other parts of the step.", "Another proposed path, which might be lower, came to nothing in DFT. The path has a hump, at which no saddle was found."]}}, {"sort": "exchange of its EtCp with the face's O–H", "equation": "O–H* + Ru(EtCp)₂ → O–Ru(EtCp)* + EtCpH", "reacting_bonds": {"where_the_path's_search_began": "at an OH bonded to two Ru, with that group's own hydrogen", "bonds_to_form": ["H132–C155", "Ru133–O90"], "bonds_to_break": ["O90–H132"], "bonds_free_to_break_or_stay": ["Ru133–C150", "Ru133–C151", "Ru133–C154", "Ru133–C155", "Ru133–C156"]}, "outcome": "One saddle was found on the path. The product has a lower form, which a learned potential found and DFT relaxed, and the way to it wasn't calculated.", "doubts": ["Its rate, and any one energy for its whole equation, let the by-product leave as the product takes its settled form, which has more bonds to the face. No barrier to that was searched for, so the rate is an upper limit.", "Some of these results are doubtful; see the notes after them."], "values": [{"quantity": "barrier, from the bound molecule to the highest saddle", "eV": {"r²SCAN+rVV10": 1.57, "optB88-vdW": 1.4, "rev-vdW-DF2": 1.49, "RPBE": 2.01}, "agreement": "The slab's 3 methods with dispersion span 0.17 eV, or 11% of r²SCAN+rVV10's value."}, {"quantity": "energy of the highest saddle, from the reactants apart", "eV": {"r²SCAN+rVV10": 0.28, "optB88-vdW": 0.09, "rev-vdW-DF2": 0.46, "RPBE": 2.53}, "agreement": "The slab's 3 methods with dispersion agree on the sign, and span 0.37 eV, or 132% of r²SCAN+rVV10's value. RPBE, without dispersion, has the same sign as r²SCAN+rVV10."}, {"quantity": "reaction energy with all the products on the surface, from the reactants apart", "eV": {"r²SCAN+rVV10": -0.55, "optB88-vdW": -0.71, "rev-vdW-DF2": -0.34, "RPBE": 1.56}, "agreement": "The slab's 3 methods with dispersion agree on the sign, and span 0.37 eV, or 67% of r²SCAN+rVV10's value. RPBE, without dispersion, has the opposite sign to r²SCAN+rVV10."}, {"quantity": "reaction energy with the by-product in the gas, from the reactants apart", "eV": {"r²SCAN+rVV10": 1.35, "optB88-vdW": 1.17, "rev-vdW-DF2": 1.42, "RPBE": 2.02}, "agreement": "The slab's 3 methods with dispersion agree on the sign, and span 0.25 eV, or 19% of r²SCAN+rVV10's value. RPBE, without dispersion, has the same sign as r²SCAN+rVV10."}, {"quantity": "the same, with the product in its settled form", "eV": {"r²SCAN+rVV10": 0.84, "optB88-vdW": 0.68, "rev-vdW-DF2": 0.96, "RPBE": 1.56}, "agreement": "The slab's 3 methods with dispersion agree on the sign, and span 0.28 eV, or 33% of r²SCAN+rVV10's value. RPBE, without dispersion, has the same sign as r²SCAN+rVV10."}, {"quantity": "desorption energy of the by-product, which includes the surface's relaxation afterwards, with no barrier searched for", "eV": {"r²SCAN+rVV10": 1.9, "optB88-vdW": 1.87, "rev-vdW-DF2": 1.77, "RPBE": 0.46}, "agreement": "The slab's 3 methods with dispersion agree on the sign, and span 0.13 eV, or 7% of r²SCAN+rVV10's value. RPBE, without dispersion, has the same sign as r²SCAN+rVV10."}], "notes": ["In optB88-vdW the atoms' moments differ much from r²SCAN+rVV10's in the surface before the step, the path's start, the saddle, the path's end, the surface after the step and the settled product.", "In rev-vdW-DF2 the atoms' moments differ much from r²SCAN+rVV10's in the surface before the step, the path's start, the saddle, the path's end, the surface after the step and the settled product.", "In RPBE the atoms' moments differ much from r²SCAN+rVV10's in the surface before the step, the path's start, the saddle, the path's end, the surface after the step and the settled product."], "states": [{"state": "the saddle", "is": "a saddle", "energy_eV": 0.28, "lengths_Å": {"H132–C155": 1.37, "Ru133–O90": 2.11, "O90–H132": 1.25, "Ru133–C150": 2.14, "Ru133–C151": 2.51, "Ru133–C154": 3.0, "Ru133–C155": 2.92, "Ru133–C156": 2.29}, "angles_deg": {"O90–H132–C155": 147, "Ru133–C155–H132": 60, "H132–O90–Ru133": 95, "C150–Ru133–O90": 110, "C151–Ru133–O90": 94, "C154–Ru133–O90": 67, "C155–Ru133–O90": 57, "C156–Ru133–O90": 81}, "imaginary_wavenumber_per_cm": 1345, "bonded_neighbours_Å": {"O90": "H132 1.25, Ru112 2.06, Ru106 2.08, Ru133 2.11", "H132": "O90 1.25, C155 1.37", "Ru133": "O90 2.11, 8 C at 2.13 to 2.51", "C150": "H157 1.08, C156 1.42, C151 1.44, Ru133 2.14", "C151": "C154 1.40, C150 1.44, C152 1.50, Ru133 2.51", "C154": "H163 1.08, C151 1.40, C155 1.42", "C155": "H164 1.08, H132 1.37, C154 1.42, C156 1.48", "C156": "H165 1.08, C150 1.42, C155 1.48, Ru133 2.29"}, "bader_charges_e": {"O90": -1.01, "H132": 0.38, "Ru133": 0.83, "C150": -0.12, "C151": -0.1, "C154": -0.04, "C155": -0.16, "C156": -0.12}, "moments_muB": {"cell": -3.54, "O90": 0.0, "H132": 0.0, "Ru133": -0.08, "C150": 0.0, "C151": 0.0, "C154": 0.0, "C155": 0.0, "C156": -0.01}, "work_function_eV": 4.53, "dipole_e_Å": 0.64}, {"state": "the path's end", "is": "a minimum", "energy_eV": -0.55, "lengths_Å": {"H132–C155": 1.09, "Ru133–O90": 2.13, "O90–H132": 2.24, "Ru133–C150": 2.15, "Ru133–C151": 2.23, "Ru133–C154": 2.35, "Ru133–C155": 2.76, "Ru133–C156": 2.25}, "bonded_neighbours_Å": {"O90": "Ru112 1.99, Ru106 2.00, Ru133 2.13", "H132": "C155 1.09", "Ru133": "O90 2.13, 9 C at 2.15 to 2.35", "C150": "H157 1.08, C156 1.41, C151 1.44, Ru133 2.15", "C151": "C154 1.40, C150 1.44, C152 1.49, Ru133 2.23", "C154": "H163 1.08, C151 1.40, C155 1.50, Ru133 2.35", "C155": "H132 1.09, H164 1.10, C154 1.50, C156 1.51", "C156": "H165 1.08, C150 1.41, C155 1.51, Ru133 2.25"}, "bader_charges_e": {"O90": -0.94, "H132": 0.03, "Ru133": 0.87, "C150": -0.12, "C151": -0.09, "C154": -0.11, "C155": 0.08, "C156": -0.12}, "moments_muB": {"cell": -3.26, "O90": 0.16, "H132": 0.0, "Ru133": 0.02, "C150": 0.0, "C151": 0.0, "C154": 0.0, "C155": 0.0, "C156": 0.01}, "work_function_eV": 4.12, "dipole_e_Å": 1.0}, {"state": "the surface after the step", "is": "a minimum", "lengths_Å": {"Ru133–O90": 1.85}, "bonded_neighbours_Å": {"O90": "Ru133 1.85, Ru112 2.07, Ru106 2.09", "Ru133": "O90 1.85, C139 2.13, C138 2.13, C140 2.14, C135 2.18, C134 2.18"}, "bader_charges_e": {"O90": -0.93, "Ru133": 0.93}, "moments_muB": {"cell": -2.29, "O90": 0.14, "Ru133": 0.58}, "work_function_eV": 4.6, "cell's_moment_by_method_muB": {"r²SCAN+rVV10": 2.3, "rev-vdW-DF2": 0.6, "optB88-vdW": 0.7, "RPBE": 0.2}, "dipole_e_Å": 0.58}, {"state": "the settled product", "bonded_neighbours_Å": {"O90": "Ru112 1.99, Ru106 2.03, Ru133 2.05", "Ru133": "O90 2.05, O101 2.12, O80 2.32, C139 2.10, C138 2.11, C140 2.12, C135 2.19, C134 2.20"}, "bader_charges_e": {"O90": -0.91, "Ru133": 1.05}, "moments_muB": {"cell": -3.14, "O90": 0.04, "Ru133": 0.25}, "work_function_eV": 4.63, "dipole_e_Å": 0.56}], "notes_on_the_results": {"doubts": ["Another proposed path, which might be lower, came to nothing in DFT. The path has a hump, at which no saddle was found."]}}], "rates": {"about": "Rates are by transition-state theory, from each named method's energies on r²SCAN+rVV10's structures, with a value for each temperature. The spread is the range of the methods' logarithms. rev-vdW-DF2 and optB88-vdW are close kin, so their agreement shows little. Gases are ideal, with their translation, rigid rotation, symmetry number and spin. Calculated vibrations are r²SCAN+rVV10's harmonic ones, of the whole molecule and of the surface's light atoms that it engages. A small imaginary one counts as real, and any under 50 cm⁻¹ is raised to that. Estimated vibrations come from a rule of ours, which turns a gas's rigid motions into soft vibrations and is fitted to calculated ones, so their prefactors are only typical ones. On 919 calculated states, most of them outside that fit, it misses the free energy's thermal part by 12% on average (about 13-fold in a rate at 280 °C), and by far more with bulky ligands, so it's shifted to match a like calculated state where there is one. Every site is taken to cover 0.2 nm², to match the calculated one, to ignore its neighbours and to trap each molecule that strikes it while it's empty. Desorption follows from that by detailed balance. “At once” marks a constant over kT/h, about 10¹³ s⁻¹, where this theory fails and no spread is given. A reaction's rate is how fast an unreacted site is converted for good, if that were its only reaction. A product can fall back until its by-product leaves, or until a further step uses it up, which is assumed to take a second. Only the time that a site spends unreacted is counted, so a rate can exceed that step's. The rate includes the wait for a molecule, so it can't exceed the collisions, and methods that all reach that limit may still differ on the barrier. Tunnelling, other conformers and a weakly bound molecule's free gliding are left out, so the spread isn't the whole error. These are single steps on an ideal face, and not rates of growth.", "celsius": [150, 250, 350, 450], "gas_pressure_Pa": 10, "log10_collisions_with_a_site_per_second": [4.2, 4.1, 4.1, 4.1], "the_whole_molecule": {"vibrations": "calculated", "entropy_of_adsorption_J_per_mol_K_at_250_C_and_1_bar": -181, "desorption": {"log10_prefactor_per_second_at_250_C": 17.4, "arrhenius_activation_energy_eV_at_250_C": {"r²SCAN+rVV10": 1.18, "rev-vdW-DF2": 0.92, "optB88-vdW": 1.2}, "log10_rate_constant_per_second": {"r²SCAN+rVV10": [3.3, 6.0, 7.8, 9.1], "rev-vdW-DF2": [6.4, 8.5, 9.9, 10.9], "optB88-vdW": [3.1, 5.8, 7.7, 9.0], "spread": [3.3, 2.7, 2.2, 1.9]}}, "log10_share_of_sites_taken_if_it_did_not_react": {"r²SCAN+rVV10": [-0.1, -1.9, -3.7, -5.1], "rev-vdW-DF2": [-2.3, -4.4, -5.9, -6.9], "optB88-vdW": [0.0, -1.7, -3.6, -4.9], "spread": [2.3, 2.7, 2.3, 2.0]}}, "reactions": [{"equation": "Ru(EtCp)₂ → C₁₄H₁₇Ru* + H*, by C–H scission", "note": "An approximate top stands in for its transition state, so its rate is rough. By r²SCAN+rVV10 at 350 °C its product mostly falls back, so its rate rests on the assumed further step, and would be higher if that is quicker.", "vibrations": "calculated", "over_its_transition_state_from_the_bound_molecule": {"log10_prefactor_per_second_at_250_C": 12.7, "arrhenius_activation_energy_eV_at_250_C": {"r²SCAN+rVV10": 0.74, "rev-vdW-DF2": 0.71, "optB88-vdW": 0.65}, "log10_rate_constant_per_second": {"r²SCAN+rVV10": [3.9, 5.5, 6.7, 7.5], "rev-vdW-DF2": [4.2, 5.9, 7.0, 7.8], "optB88-vdW": [4.9, 6.4, 7.4, 8.1], "spread": [1.0, 0.9, 0.7, 0.6]}}, "log10_reverse_rate_constant_per_second": {"r²SCAN+rVV10": [-2.9, 0.3, 2.5, 4.0], "rev-vdW-DF2": [-1.1, 1.8, 5.1], "optB88-vdW": [-1.4, 1.5, 3.5, 4.9]}, "log10_rate_of_first_reaching_its_product_per_site_per_second": {"r²SCAN+rVV10": [3.5, 2.9, 2.5], "rev-vdW-DF2": [2.0, 1.4, 1.1, 0.9], "optB88-vdW": [4.1, 4.0, 3.6, 3.2]}, "log10_rate_per_site_per_second_if_it_were_the_only_reaction": {"rev-vdW-DF2": [2.0, -0.3, -2.6, -4.2], "optB88-vdW": [4.1, 0.3, -1.7]}}, {"equation": "Ru(EtCp)₂ → Ru(EtCp)* + EtCp*", "note": "By r²SCAN+rVV10 at 150 °C its product mostly falls back, so its rate rests on the assumed further step, and would be higher if that is quicker.", "vibrations": "calculated and estimated", "over_its_transition_state_from_the_bound_molecule": {"log10_prefactor_per_second_at_250_C": 11.8, "log10_rate_constant_per_second": {"r²SCAN+rVV10": [-5.6, -2.3, -0.1], "rev-vdW-DF2": [-8.7, -4.8, -2.1, -0.2], "optB88-vdW": [-5.9, -2.5, -0.2, 1.5]}}, "log10_rate_per_site_per_second_if_it_were_the_only_reaction": {"r²SCAN+rVV10": [-19.8, -18.2, -17.7, -17.3], "rev-vdW-DF2": [-25.0, -23.2, -21.9, -20.9], "optB88-vdW": [-20.1, -18.3, -17.8, -17.4], "spread": [5.2, 5.0, 4.2, 3.6]}}, {"equation": "O–H* + Ru(EtCp)₂ → O–Ru(EtCp)* + EtCpH", "vibrations": "calculated", "over_its_transition_state_from_the_bound_molecule": {"log10_prefactor_per_second_at_250_C": 12.4, "log10_rate_constant_per_second": {"r²SCAN+rVV10": [-4.7, -1.5, 0.8, 2.4], "rev-vdW-DF2": [-0.6, 1.5, 3.0], "optB88-vdW": [-2.7, 0.2, 2.1, 3.6]}}, "log10_rate_per_site_per_second_if_it_were_the_only_reaction": {"r²SCAN+rVV10": [-5.6, -3.5, -3.0, -2.7], "rev-vdW-DF2": [-6.3, -5.1, -4.4, -3.9], "optB88-vdW": [-3.8, -1.7, -1.5, -1.4], "spread": [2.5, 3.4, 2.9, 2.5]}}]}, "notes_on_the_results": {"doubts": ["This is one patch of 1.6 nm², whose sites differ from each other and from other patches', and it has many forms of much the same energy. Its thickness and oxygen content were set, and not calculated. In r²SCAN+rVV10 some of its Ru have weak moments, which weren't checked against a measurement."]}, "run_times": ["placing of the adsorbate's starts, by geometry alone: 9 s on 4 vCPUs (Intel Xeon).", "relaxations with a learned potential, and not DFT, 2 runs (165 atoms): 2 to 46 s each on one shared H100.", "anneals by molecular dynamics, and relaxations with a learned potential, and not DFT, 4 runs (148 to 165 atoms): 25 to 58 s each on one shared H100.", "search for poses with the learned potential PET-MAD-S 1.6.0 and D3 (165 atoms): 1,339 s on 16 vCPUs (Intel Xeon).", "search for poses with the learned potential PET-OMat-S 1.0.0 and D3 (165 atoms): 1,236 s on 16 vCPUs (AMD EPYC).", "a run of the DFT code that needed more memory, 28 runs (132 to 165 atoms): 941 to 5,388 s each on 16 vCPUs (AMD EPYC, Intel Xeon).", "r²SCAN+rVV10 relaxation, with the learned potential PET-MAD choosing the steps, 10 runs (132 to 165 atoms): 566 to 2,924 s each on 32 vCPUs (AMD EPYC, Intel Xeon).", "r²SCAN+rVV10 single point, with a search for lower electronic states, 28 runs (132 to 165 atoms): 1,202 to 6,200 s each on 16 vCPUs (AMD EPYC, Intel Xeon).", "r²SCAN+rVV10 relaxation of a molecule in the DFT code, with the learned potential PET-MAD choosing the steps, 2 runs (33 atoms): 48 to 336 s each on 16 vCPUs (AMD EPYC).", "r²SCAN+rVV10 single point of a molecule in the DFT code, with a search for lower electronic states (33 atoms): 36 s on 16 vCPUs (AMD EPYC).", "search for the step's paths with the learned potential PET-MAD and D3(BJ), 3 runs (165 atoms): 5,292 to 13,755 s each on 16 vCPUs (AMD EPYC, Intel Xeon).", "r²SCAN+rVV10 search for saddles and their ends in the DFT code, with the learned potential PET-MAD choosing the steps, 10 runs (165 atoms): 522 to 5,914 s each on one H200.", "r²SCAN+rVV10 relaxation, with the learned potential PET-MAD choosing the steps, 8 runs (132 to 165 atoms): 86 to 298 s each on one H200.", "rev-vdW-DF2 single point of a molecule in the DFT code, with a search for lower electronic states (33 atoms): 32 s on 16 vCPUs (AMD EPYC).", "optB88-vdW single point of a molecule in the DFT code, with a search for lower electronic states (33 atoms): 22 s on 16 vCPUs (AMD EPYC).", "RPBE single point of a molecule in the DFT code, with a search for lower electronic states (33 atoms): 24 s on 16 vCPUs (AMD EPYC).", "rev-vdW-DF2 single point, with a search for lower electronic states, 6 runs (132 to 165 atoms): 700 to 2,543 s each on 16 vCPUs (AMD EPYC, Intel Xeon).", "optB88-vdW single point, with a search for lower electronic states, 6 runs (132 to 165 atoms): 744 to 2,201 s each on 16 vCPUs (AMD EPYC, Intel Xeon).", "RPBE single point, with a search for lower electronic states, 6 runs (132 to 165 atoms): 673 to 1,565 s each on 16 vCPUs (AMD EPYC, Intel Xeon).", "rev-vdW-DF2 single points on 5 structures in the DFT code, with a search for lower electronic states (165 atoms): 4,856 s on 16 vCPUs (Intel Xeon).", "optB88-vdW single points on 5 structures in the DFT code, with a search for lower electronic states (165 atoms): 6,521 s on 16 vCPUs (AMD EPYC).", "RPBE single points on 5 structures in the DFT code, with a search for lower electronic states (165 atoms): 6,286 s on 16 vCPUs (Intel Xeon).", "r²SCAN+rVV10 relaxation, with the learned potential PET-MAD choosing the steps (165 atoms): 76 s on one H100.", "rev-vdW-DF2 single points on 3 structures in the DFT code, with a search for lower electronic states (165 atoms): 2,887 s on 16 vCPUs (AMD EPYC).", "optB88-vdW single points on 3 structures in the DFT code, with a search for lower electronic states (165 atoms): 2,817 s on 16 vCPUs (AMD EPYC).", "RPBE single points on 3 structures in the DFT code, with a search for lower electronic states (165 atoms): 3,952 s on 16 vCPUs (AMD EPYC).", "r²SCAN+rVV10 relaxation of a molecule in the DFT code, with the learned potential PET-MAD choosing the steps (17 atoms): 45 s on 8 vCPUs (AMD EPYC).", "r²SCAN+rVV10 single point of a molecule in the DFT code, with a search for lower electronic states (17 atoms): 64 s on 8 vCPUs (AMD EPYC).", "rev-vdW-DF2 single point of a molecule in the DFT code, with a search for lower electronic states (17 atoms): 38 s on 8 vCPUs (AMD EPYC).", "optB88-vdW single point of a molecule in the DFT code, with a search for lower electronic states (17 atoms): 38 s on 8 vCPUs (AMD EPYC).", "RPBE single point of a molecule in the DFT code, with a search for lower electronic states (17 atoms): 18 s on 8 vCPUs (AMD EPYC).", "rev-vdW-DF2 single points on 4 structures in the DFT code, with a search for lower electronic states (165 atoms): 4,112 s on 16 vCPUs (AMD EPYC).", "optB88-vdW single points on 4 structures in the DFT code, with a search for lower electronic states (165 atoms): 5,816 s on 16 vCPUs (AMD EPYC).", "RPBE single points on 4 structures in the DFT code, with a search for lower electronic states (165 atoms): 4,617 s on 16 vCPUs (AMD EPYC).", "r²SCAN+rVV10 force constants by finite differences in the DFT code, 29 runs (132 to 165 atoms): 1,404 to 21,307 s each on 32 vCPUs (AMD EPYC, Intel Xeon).", "r²SCAN+rVV10 force constants by finite differences in the DFT code (33 atoms): 1,749 s on 16 vCPUs (AMD EPYC).", "r²SCAN+rVV10 force constants by finite differences in the DFT code (17 atoms): 1,616 s on 8 vCPUs (Intel Xeon).", "r²SCAN+rVV10 single point, with a search for lower electronic states (165 atoms): 1,025 s on 32 vCPUs (Intel Xeon)."]}